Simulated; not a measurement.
{"title": "On bare CaO(100), one Ca atom takes 2 HCOO", "sort": "removal by an acid", "process": "A model of a step in thermal atomic layer etching. Materials and reagents are varied systematically, so this pair needn't be a known or workable etch.", "surface": "bare CaO(100). The reacting atom is one of the top Ca atoms, chosen for its low coordination. It starts with 5 O as neighbours.", "notation": "Each energy is that of its equation's right side less the left, so it's negative where energy is released. What isn't in square brackets is a gas.", "series": [{"series": "On oxides, a metal atom takes 2 HCOO", "what_changes": "the surface", "here": "bare CaO(100)"}, {"series": "On the (100) face of a rock-salt oxide, a metal atom takes 2 HCOO", "what_changes": "the compound", "here": "CaO"}, {"series": "On bare CaO(100), one Ca atom takes 2 of an anionic ligand", "what_changes": "the ligand", "here": "HCOO"}, {"series": "On bare CaO(100), one Ca atom takes one HCOO after another", "what_changes": "their number", "here": 2}, {"series": "On oxides, a metal atom takes as many HCOO as its valence", "what_changes": "the surface", "here": "bare CaO(100)"}], "method": {"slab": "The slab was cut from the crystal, at r²SCAN+rVV10's lattice, as a stoichiometric and nonpolar one whose ending the learned potential PET-MAD chose. Both its sides were relaxed in r²SCAN+rVV10 before its lowest atoms were held. For this record DFT relaxed all but the 24 held atoms of the slab's 96 (Ca₄₈O₄₈), in a periodic cell of 12.19 by 12.19 Å at 67° (1.37 nm²) that is 27.5 Å high.", "dft": "Plane-wave PAW DFT in our DFT code, with a cutoff of 570 eV (around which the plane waves fade out), the Γ point alone, Gaussian smearing of 0.02 eV and a dipole correction. Each gas is one molecule in a box, at the same cutoff. Structures were converged on r²SCAN+rVV10's own forces, to 0.03 eV/Å unless a doubt says otherwise, by our optimiser, in which a learned potential only chooses the next point. Each energy is then a single point with a search for lower electronic states, magnetic ones included. The values in HSE06-D3(BJ), rev-vdW-DF2, RPBE and ωB97M-V are such single points on r²SCAN+rVV10's structures, and not those methods' own minima or saddles. RPBE has no dispersion term, so can put a state that dispersion binds, as it does a large adsorbed molecule, far too high.", "search": "Each changed surface was searched with the potential PET-MAD-S 1.6, learned from r²SCAN without spin, with D3(BJ) added, in 432 to 480 relaxations from random starts, short hot dynamics, ligands placed anew, hops of anions and hops of protons. Only forms in which every ligand is whole and bonded to the reacting atom, and no other metal atom has moved by over 1.6 Å, were counted. Those counts include a deeper search, from new starts and with more moves of anions, for the surface with 1 HCOO on its Ca atom and 1 H on its O atoms, the surface with 2 HCOO on its Ca atom and 2 H on its O atoms and the surface without its Ca atom and with 2 H in its place. The vacancy was also searched without the limit on moves, which gained 0.1 eV at most. Molecules' shapes and spins were searched with the learned potential OrbMol-v2. DFT relaxed the lowest one or few of each, and its own lowest is given. A lower form may exist.", "crystal": "The bulk crystal is CaO in the space group Fm-3m, relaxed in r²SCAN+rVV10, with a 8×8×8 mesh of k-points."}, "known_errors": ["This sort missed our check against whether acetylacetone etches oxide powders continuously, a little or not at all, which tests only an order. Over 9 cases, the energy of an atom's whole removal from one flat face in r²SCAN+rVV10 put 7 of 20 like pairs (35%) in the measured order, where the mark was 75% and chance gives 50%. So these energies alone don't tell which oxides an acid etches. No other acid was tested. Split afterwards, 4 of 6 pairs of one valence were right, but only 3 of the other 14. The likely reason is that these energies lack the entropy of the gas that is used up, and so favour a metal that takes more ligands.", "A search with twice the effort and another seed led DFT to a form of one of the changed surfaces over 0.1 eV lower in 11 of 46 repeated cases (by up to 1.33 eV). Those repeats were made without any deeper search. On halides, slabs with 1.5 to 2.1 times the atoms changed 12 cases' energies by 0.076 eV on average (2.1% of their mean size), and by at most 0.22. VASP, on the same structures and where it found the same total moments, changed 26 cases' energies by 0.035 eV on average (1.3% of their mean size), and by at most 0.18. A finer k-mesh changed 24 cases' energies by 0.007 eV on average (0.2% of their mean size), and by at most 0.08.", "With two or more ligands on the atom, one search alone can miss a far lower form. ", "Molecules and crystals passed our check of the changes between like cases, against measured or tabulated enthalpies, which include the vibrations that these energies lack. r²SCAN+rVV10's mean errors, with their shares of the enthalpies' mean size, were 0.17 eV (5%) for 19 sublimations of halides, 0.10 eV (9%) for 13 gaseous dimers and adducts, 0.31 eV (33%) for 9 gas reactions that each exchange two to four F for Cl (half of it from InF₃ alone) and 0.33 eV (35%) for 4 reactions that form gaseous acetylacetonates. In the first two groups its values mostly lie above the enthalpies. On r²SCAN+rVV10's structures the four shares were 4, 8, 50 and 52% in HSE06-D3(BJ); 11, 10, 39 and 46% in rev-vdW-DF2; 43, 42, 41 and 53% in RPBE; 4, 5, 35 and 24% in ωB97M-V.", "Energies are electronic ones, extrapolated to no smearing, with no zero-point, thermal or entropy terms and no spin–orbit coupling. They hold for this slab and coverage, and the slab's size wasn't varied for this case.", "These are differences between minima. No barrier was calculated, nor any decomposition of the ligands, and each gas is the one written molecule, though some would condense or form larger ones."], "values": [{"quantity": "energy to take up the last ligand from its acid", "definition": "[the surface with 1 HCOO on its Ca atom and 1 H on its O atoms] + HCOOH → [the surface with 2 HCOO on its Ca atom and 2 H on its O atoms]", "eV": {"r²SCAN+rVV10": -2.04, "HSE06-D3(BJ)": -1.97, "rev-vdW-DF2": -1.76, "RPBE": -1.09, "ωB97M-V": -2.0}, "agreement": "The 4 methods with dispersion agree on the sign, and span 0.28 eV, or 14% of r²SCAN+rVV10's value. RPBE, without dispersion, has the same sign as r²SCAN+rVV10."}, {"quantity": "energy for the atom to leave with its ligands", "definition": "[the surface with 2 HCOO on its Ca atom and 2 H on its O atoms] → [the surface without its Ca atom and with 2 H in its place] + Ca(HCOO)₂", "eV": {"r²SCAN+rVV10": 4.15, "HSE06-D3(BJ)": 4.41, "rev-vdW-DF2": 3.68, "RPBE": 2.2, "ωB97M-V": 4.17}, "agreement": "The 4 methods with dispersion agree on the sign, and span 0.73 eV, or 18% of r²SCAN+rVV10's value. RPBE, without dispersion, has the same sign as r²SCAN+rVV10."}, {"quantity": "energy of the whole removal from this site", "definition": "[the starting surface] + 2 HCOOH → [the surface without its Ca atom and with 2 H in its place] + Ca(HCOO)₂", "eV": {"r²SCAN+rVV10": -0.21, "HSE06-D3(BJ)": 0.05, "rev-vdW-DF2": -0.16, "RPBE": -0.5, "ωB97M-V": -0.13}, "agreement": "The 4 methods with dispersion disagree on the sign, and span 0.26 eV, or 124% of r²SCAN+rVV10's value. RPBE, without dispersion, has the same sign as r²SCAN+rVV10."}, {"quantity": "energy of the whole removal from the bulk crystal", "definition": "[one Ca atom's share of the bulk crystal] + 2 HCOOH → Ca(HCOO)₂ + H₂O", "eV": {"r²SCAN+rVV10": 0.59, "HSE06-D3(BJ)": 0.78, "rev-vdW-DF2": 0.52, "RPBE": -0.13, "ωB97M-V": 0.59}, "agreement": "The 4 methods with dispersion agree on the sign, and span 0.26 eV, or 44% of r²SCAN+rVV10's value. RPBE, without dispersion, has the opposite sign to r²SCAN+rVV10."}], "notes": ["In the search for the surface with 2 HCOO on its Ca atom and 2 H on its O atoms, the learned potential met a form 0.34 eV below its own lowest, in which a ligand was no longer bonded to the reacting atom, and which DFT didn't calculate. That form was passed over, so the state may be metastable."], "states": {"about": "All of these are r²SCAN+rVV10's, unless a key names another method. An atom's number is its place in the cell, and a bonded neighbour is any atom within about 1.3 times the sum of the covalent radii. A slab's gap and edges are those of the whole thin slab at its k-points, surface states and underside included, so they aren't the material's own. Where a molecule has no bound empty level, its LUMO is a state of its box. The dipole is the whole cell's, and is positive where its positive end is on top. Numbers differ from state to state. Positions are those of the reacting atom, its ligands and their bonded neighbours, or of the atoms around a vacancy, with the vacuum along +z.", "each": [{"state": "the starting surface", "formula": "Ca₄₈O₄₈", "bonded_neighbours_Å": {"Ca41": "O55 2.35, O77 2.39, O81 2.39, O76 2.39, O79 2.39"}, "bonds_that_tie_it_to_the_surface_Å": {"Ca41": [2.35, 2.39, 2.39, 2.39, 2.39]}, "bader_charges_e": {"Ca41": 1.54}, "gap_eV": {"r²SCAN+rVV10": 3.33, "HSE06-D3(BJ)": 4.01}, "band_edges_from_the_vacuum_eV": {"r²SCAN+rVV10": {"highest_filled": -4.25, "lowest_empty": -0.92}, "HSE06-D3(BJ)": {"highest_filled": -4.85, "lowest_empty": -0.83}}, "dipole_e_Å": 0.01, "positions_Å": "Ca41 8.44 5.63 13.12; O55 8.44 5.63 10.77; O76 10.78 5.16 13.09; O77 8.91 7.97 13.09; O79 7.97 3.28 13.09; O81 6.09 6.09 13.09"}, {"state": "the surface with 1 HCOO on its Ca atom and 1 H on its O atoms", "formula": "Ca₄₈CH₂O₅₀", "other_starts_relaxed_by_dft_lie_higher_by_eV": [0.0, 0.0], "bonded_neighbours_Å": {"Ca41": "O77 2.31, O97 2.37, O81 2.42, O76 2.43, O55 2.48, O79 2.56", "H101": "O79 0.98, Ca42 2.44"}, "bonds_that_tie_it_to_the_surface_Å": {"Ca41": [2.31, 2.42, 2.43, 2.48, 2.56]}, "ligands'_bonds_to_metal_atoms_Å": ["HCOO: O97–Ca41 2.37, O99–Ca42 2.39"], "rise_from_its_starting_place_Å": 0.13, "bader_charges_e": {"Ca41": 1.56, "O97": -1.31, "O99": -1.32, "sum over the ligands": -0.87}, "gap_eV": {"r²SCAN+rVV10": 3.39, "HSE06-D3(BJ)": 4.08}, "dipole_e_Å": -0.42}, {"state": "the surface with 2 HCOO on its Ca atom and 2 H on its O atoms", "formula": "Ca₄₈C₂H₄O₅₂", "other_starts_relaxed_by_dft_lie_higher_by_eV": [0.12, 0.3, 0.33], "bonded_neighbours_Å": {"Ca41": "8 O at 2.30 to 2.77, H101 2.50, C103 2.89", "H101": "O79 0.99, Ca41 2.50", "H106": "O76 0.97"}, "bonds_that_tie_it_to_the_surface_Å": {"Ca41": [2.3, 2.32, 2.62, 2.68, 2.77]}, "ligands'_bonds_to_metal_atoms_Å": ["HCOO: O97–Ca41 2.52, O99–Ca42 2.38", "HCOO: O102–Ca41 2.55, O102–Ca44 2.54, C103–Ca41 2.89, O104–Ca40 2.53, O104–Ca41 2.60"], "rise_from_its_starting_place_Å": 0.32, "bader_charges_e": {"Ca41": 1.57, "O97": -1.3, "O99": -1.32, "O102": -1.3, "O104": -1.32, "sum over the ligands": -1.73}, "gap_eV": {"r²SCAN+rVV10": 3.4, "HSE06-D3(BJ)": 4.08}, "band_edges_from_the_vacuum_eV": {"r²SCAN+rVV10": {"highest_filled": -5.07, "lowest_empty": -1.67}, "HSE06-D3(BJ)": {"highest_filled": -5.7, "lowest_empty": -1.62}}, "dipole_e_Å": -0.6, "positions_Å": "Ca40 11.21 7.60 13.23; Ca41 8.32 5.91 13.44; Ca42 10.40 2.65 13.21; Ca44 6.59 8.46 13.26; O55 8.45 5.61 10.78; O76 10.81 5.14 13.17; O77 8.92 8.08 12.90; O79 7.94 3.19 13.11; O81 6.06 6.08 13.06; O97 8.10 4.41 15.45; C98 9.16 4.00 16.01; O99 10.12 3.45 15.44; H100 9.23 4.14 17.11; H101 8.02 3.50 14.04; O102 7.72 7.53 15.32; C103 8.90 7.53 15.76; O104 9.88 6.91 15.26; H105 9.10 8.14 16.67; H106 10.69 5.08 14.13"}, {"state": "HCOOH", "formula": "CH₂O₂", "bonded_neighbours_Å": {"H1": "O2 0.97"}, "bader_charges_e": {"H1": 0.59, "O4": -1.21}}, {"state": "the surface without its Ca atom and with 2 H in its place", "formula": "Ca₄₇H₂O₄₈", "other_starts_relaxed_by_dft_lie_higher_by_eV": [0.13, 0.38], "bonded_neighbours_Å": {"H96": "O75 0.97", "H97": "O80 0.97", "O75": "H96 0.97, Ca38 2.39, Ca21 2.46, Ca40 2.49, Ca41 2.49", "O80": "H97 0.97, Ca44 2.39, Ca30 2.46, Ca45 2.49, Ca43 2.49", "O54": "Ca22 2.27, Ca30 2.33, Ca21 2.33, Ca20 2.35, Ca24 2.35", "O76": "Ca39 2.24, Ca20 2.30, Ca43 2.32, Ca40 2.32", "O78": "Ca42 2.24, Ca24 2.30, Ca41 2.32, Ca45 2.32"}, "gap_eV": {"r²SCAN+rVV10": 3.33, "HSE06-D3(BJ)": 4.01}, "dipole_e_Å": 0.01, "positions_Å": "O54 8.44 5.63 10.60; O75 10.83 5.14 13.19; O76 8.94 8.16 13.10; O78 7.93 3.09 13.10; O80 6.04 6.11 13.19; H96 9.90 5.32 13.38; H97 6.97 5.93 13.38"}, {"state": "Ca(HCOO)₂", "formula": "CaC₂H₂O₄", "bonded_neighbours_Å": {"Ca1": "O8 2.28, O2 2.28, O4 2.28, O6 2.28, C3 2.58, C7 2.58"}, "bader_charges_e": {"Ca1": 1.66, "O2": -1.29, "O4": -1.29, "O6": -1.29, "O8": -1.29}, "homo_lumo_gap_eV": {"r²SCAN+rVV10": 6.09, "HSE06-D3(BJ)": 6.9}, "positions_Å": "Ca1 8.22 7.75 9.50; O2 8.55 9.06 7.67; C3 9.07 8.07 7.08; O4 9.20 6.93 7.62; H5 9.43 8.21 6.05; O6 8.55 7.80 11.75; C7 7.36 7.42 11.92; O8 6.56 7.20 10.96; H9 6.99 7.29 12.95"}, {"state": "H₂O", "formula": "H₂O", "bonded_neighbours_Å": {"H1": "O2 0.96"}, "bader_charges_e": {"H1": 0.57, "O2": -1.14}}]}, "run_times": ["r²SCAN+rVV10 relaxation in our DFT code, with the learned potential PET-MAD choosing the steps, 14 runs (96 to 106 atoms): 32 to 104 s each on 16 vCPUs (AMD EPYC, Intel Xeon).", "r²SCAN+rVV10 single point in our DFT code, with a search for lower electronic states, 14 runs (96 to 106 atoms): 50 to 306 s each on 16 vCPUs (AMD EPYC, AMD EPYC 9755, Intel Xeon).", "search for low forms with the learned potential PET-MAD and D3(BJ), 8 runs (97 to 106 atoms): 845 to 2,180 s each on 16 vCPUs (AMD EPYC, Intel Xeon).", "search for low forms with the learned potential PET-MAD and D3(BJ) (96 atoms): 1,881 s on 32 vCPUs (AMD EPYC).", "rev-vdW-DF2 single point in our DFT code, with a search for lower electronic states, 5 runs (96 to 106 atoms): 40 to 121 s each on 16 vCPUs (AMD EPYC, AMD EPYC 9755, Intel Xeon).", "RPBE single point in our DFT code, with a search for lower electronic states, 5 runs (96 to 106 atoms): 28 to 100 s each on 16 vCPUs (AMD EPYC, Intel Xeon).", "HSE06-D3(BJ) single point in our DFT code, with a search for lower electronic states, 3 runs (96 to 97 atoms): 18 to 23 s each on one H200.", "ωB97M-V single point in our DFT code, with a search for lower electronic states, 2 runs (96 to 97 atoms): 26 s each on one H200.", "HSE06-D3(BJ) single point in our DFT code, with a search for lower electronic states (101 atoms): 22 s on one H100.", "ωB97M-V single point in our DFT code, with a search for lower electronic states, 2 runs (97 to 101 atoms): 29 to 31 s each on one H100.", "HSE06-D3(BJ) single point in our DFT code, with a search for lower electronic states (106 atoms): 518 s on 16 vCPUs (AMD EPYC 9755).", "ωB97M-V single point in our DFT code, with a search for lower electronic states (106 atoms): 1,434 s on 16 vCPUs (AMD EPYC 9755).", "search for a molecule's low forms with the learned potential OrbMol-v2, 3 runs (3 to 9 atoms): 8 to 17 s each on 8 vCPUs (AMD EPYC).", "r²SCAN+rVV10 relaxation of a molecule in our DFT code, with the learned potential OrbMol-v2 choosing the steps, 3 runs (3 to 9 atoms): 14 to 115 s each on 16 vCPUs (AMD EPYC, Intel Xeon).", "r²SCAN+rVV10 single point of a molecule in our DFT code, with a search for lower electronic states, 3 runs (3 to 9 atoms): 32 to 155 s each on 8 vCPUs (AMD EPYC, Intel Xeon).", "rev-vdW-DF2 single point of a molecule in our DFT code, with a search for lower electronic states, 3 runs (3 to 9 atoms): 18 to 131 s each on 8 vCPUs (AMD EPYC, Intel Xeon).", "RPBE single point of a molecule in our DFT code, with a search for lower electronic states, 3 runs (3 to 9 atoms): 11 to 66 s each on 8 vCPUs (AMD EPYC, Intel Xeon).", "HSE06-D3(BJ) single point of a molecule in our DFT code, with a search for lower electronic states, 2 runs (3 to 5 atoms): 20 to 28 s each on 8 vCPUs (AMD EPYC).", "ωB97M-V single point of a molecule in our DFT code, with a search for lower electronic states, 2 runs (3 to 5 atoms): 66 to 72 s each on 8 vCPUs (AMD EPYC).", "HSE06-D3(BJ) single point of a molecule in our DFT code, with a search for lower electronic states (9 atoms): 10 s on one H100.", "ωB97M-V single point of a molecule in our DFT code, with a search for lower electronic states (9 atoms): 19 s on one H100.", "r²SCAN+rVV10 single point of the bulk crystal in our DFT code, with a search for lower electronic states (2 atoms): 4 s on 16 vCPUs (AMD EPYC).", "rev-vdW-DF2 single point of the bulk crystal in our DFT code, with a search for lower electronic states (2 atoms): 3 s on 16 vCPUs (AMD EPYC).", "RPBE single point of the bulk crystal in our DFT code, with a search for lower electronic states (2 atoms): 3 s on 16 vCPUs (AMD EPYC).", "HSE06-D3(BJ) single point of the bulk crystal in our DFT code, with a search for lower electronic states (2 atoms): 15 s on one H200.", "ωB97M-V single point of the bulk crystal in our DFT code, with a search for lower electronic states (2 atoms): 13 s on one H200."]}